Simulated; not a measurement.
{"material": "amorphous SiO₂/largely crystalline HfO₂ with an oxide layer of 75% Pb and 25% Sc", "family": "dipole layers between amorphous silica and largely crystalline hafnia", "design": {"dopant": "Sc", "codopant": "Pb", "share": 75}, "added_cations_1e14_per_cm2": {"Pb": 5.44, "Sc": 1.81}, "method": "Learned potentials made this structure. NEP89 quenched the two films, and PET-MAD relaxed them, and then, with every mass set to 25 u, melted the middle of the stack at 5000 K, held it at 3200 K for 4.5 ps, cooled it to 1400 K in 9 ps and then to 100 K, and relaxed it. r²SCAN at 500 eV (PAW, Γ point, dipole correction) then relaxed it for up to 12 steps, towards 0.12 eV/Å. Atoms tagged 0 stayed where the potentials put them, and those tagged 2 moved as one body. The undoped stacks' and crystalline oxides' values were calculated beforehand in the DFT code, with the same PAW files. A threshold shift is the vacuum step of a blank, which is the same stack with a layer of HfO₂, less this stack's.", "check_against_measurements": "This method missed its check: for six elements, differences between mean shifts were 0.32 V off, where 0.25 was allowed and predicting no change gives 0.44. That supports a large change's direction, and not its size. The other quantities are unchecked. No measured shift was compared for Pb. Measured with Sc alone, in other stacks: −0.05 V for a whole film of its oxide, with fixed charge taken out (Adachi et al., ECS Transactions 11(4), 157, 2007).", "limits": "There is no silicon channel, gate metal or fixed charge, and the layer was put at the interface by hand. The potentials have no explicit long-range electrostatics. PET-MAD's energies favour large dipoles more than r²SCAN's do, so it probably exaggerates differences between layers. The slab's free faces can set its gap. The melt's height is fixed by an assumed volume for each oxide, which the added thickness mostly repeats.", "note": "This is one small glass. Its step scatters from glass to glass by 0.6 to 1.2 V, depending on the layer, so only the mean of many is a prediction. A state's shares are as the DFT code divides it among the atoms, and another division would give other shares.", "zero_of_the_shifts": "The blank only adds HfO₂ to HfO₂, which should shift nothing, yet its vacuum step lies 0.26 ± 0.05 V from that of the stack with no layer, for an unknown cause. So the zero of these shifts is unsure by about that much, and those from the blank were mostly more negative than the measured ones.", "threshold_shift_of_all_cells_V": {"mean": -0.781, "standard_error": 0.069, "cells": 127, "mean_from_the_stack_with_no_layer": -0.507}, "r2SCAN": {"vacuum_step_hafnia_less_silica_eV": -0.559, "slab_gap_eV": 3.251, "highest_filled_state_shares": {"Si": 0.02, "O": 0.72, "Hf": 0.02, "Sc": 0.02, "Pb": 0.22}, "lowest_empty_state_shares": {"Si": 0.01, "O": 0.38, "Hf": 0.04, "Sc": 0.02, "Pb": 0.55}, "threshold_shift_V": -1.523, "largest_force_left_eV_per_angstrom": 0.115, "dopants": {"Pb": {"effective_coordination_number": 3.53, "oxygen_bond_angstrom": 2.369, "share_of_its_oxygens_on_Si": 0.39, "share_of_its_oxygens_on_Hf": 0.56}, "Sc": {"effective_coordination_number": 4.14, "oxygen_bond_angstrom": 2.012, "share_of_its_oxygens_on_Si": 0.38, "share_of_its_oxygens_on_Hf": 0.5}}, "Si_O_Si_bridges": 43, "oxygens_on_one_Si": 10, "O_O_bonds": 0}, "structure_from_the_learned_potentials": {"cell_angstrom": [10.5, 10.5, 29.0], "elements": "Si Si Si O O Si O Si O O O O O Si O Si O Si O O O Si O O Si O O O O O Si Si Si O Si Si O Si O O O O Si O Si O O O O O Si Si O O O Si Si O O O Si O O Si O O O O O O O O Hf O O O Hf O O O O O O O O O O O Hf Hf O O O O Hf O Hf Hf Hf Hf Hf O O O O Hf O Hf O Hf Hf O O O O Hf O O Hf O Hf Hf Hf O O Hf Hf O Hf Hf O O O O Hf O O O O O O O O O O O O O Sc Pb O Sc O Pb O O O Pb Pb Pb Pb", "tags": "10000010011110101010001000001111110011000001101000111111111011110110100012221221221222211111122111212121121212221121112221122111221221211122122111111111111111111", "positions_angstrom": [[4.658, 6.399, 11.764], [4.351, 6.326, 8.652], [2.448, 8.462, 7.804], [2.838, 4.144, 5.964], [7.627, 9.33, 5.106], [5.653, 1.527, 7.553], [5.066, 0.883, 8.895], [7.677, 0.293, 5.8], [6.146, 0.677, 6.234], [0.736, 4.0, 12.882], [7.834, 7.542, 12.353], [4.055, 6.452, 10.24], [4.56, 7.831, 12.523], [7.079, 5.138, 5.906], [8.451, 9.937, 11.744], [1.261, 4.443, 6.213], [2.251, 4.265, 10.18], [0.442, 7.311, 6.154], [4.587, 9.524, 10.624], [1.574, 8.473, 6.42], [0.241, 3.421, 5.412], [9.214, 2.897, 5.728], [8.871, 5.192, 11.983], [8.537, 1.519, 5.069], [8.112, 7.9, 5.736], [5.745, 7.101, 8.494], [7.882, 7.853, 7.357], [10.353, 6.924, 7.605], [10.23, 3.686, 10.334], [0.367, 10.343, 10.805], [0.072, 7.53, 9.1], [9.349, 10.078, 10.402], [7.724, 6.224, 11.453], [0.378, 6.143, 9.921], [7.291, 6.694, 8.346], [4.309, 4.074, 6.642], [7.429, 9.388, 14.29], [8.328, 8.942, 13.05], [3.362, 9.729, 8.151], [4.557, 2.524, 6.954], [8.149, 4.062, 5.344], [8.451, 0.153, 7.218], [8.473, 1.536, 8.086], [9.462, 8.592, 9.657], [3.924, 10.45, 9.484], [7.405, 5.312, 7.498], [1.452, 8.382, 9.079], [3.285, 7.091, 7.718], [7.002, 2.208, 8.156], [9.685, 7.836, 5.302], [4.108, 9.36, 12.19], [9.749, 3.772, 11.915], [7.899, 6.446, 9.832], [3.16, 2.846, 13.753], [9.824, 8.638, 13.648], [10.404, 8.27, 15.143], [1.74, 0.269, 11.425], [8.895, 0.878, 9.528], [9.242, 8.047, 16.298], [4.376, 4.826, 8.076], [1.557, 2.642, 13.555], [6.163, 5.746, 11.7], [1.473, 1.51, 12.394], [0.854, 4.571, 9.489], [0.984, 4.418, 7.833], [2.762, 0.812, 10.248], [4.566, 10.472, 13.215], [9.368, 2.627, 7.326], [0.932, 9.428, 15.586], [7.318, 6.586, 5.171], [1.026, 5.926, 5.576], [5.529, 4.662, 5.716], [1.288, 10.042, 19.84], [3.818, 6.38, 22.108], [6.306, 1.133, 23.867], [3.818, 9.879, 22.11], [6.379, 2.898, 19.749], [6.348, 6.38, 21.91], [1.101, 6.376, 21.932], [5.228, 4.664, 20.256], [6.305, 4.631, 23.865], [3.506, 1.126, 23.928], [7.687, 1.149, 19.99], [8.745, 8.127, 23.931], [1.06, 4.626, 23.888], [6.306, 8.136, 23.86], [9.075, 2.873, 22.116], [4.903, 2.699, 18.333], [6.648, 9.937, 19.793], [4.384, 8.188, 18.226], [5.182, 1.081, 20.283], [10.435, 4.656, 20.289], [9.185, 4.589, 16.393], [6.347, 9.887, 21.906], [2.357, 6.377, 23.511], [9.491, 1.156, 16.463], [1.337, 6.212, 19.772], [9.065, 4.575, 18.506], [10.193, 1.124, 22.411], [9.079, 1.245, 18.477], [7.598, 9.878, 23.495], [2.874, 9.57, 18.708], [1.102, 9.878, 21.93], [0.895, 2.18, 14.941], [5.458, 6.352, 18.131], [2.357, 2.875, 23.511], [6.076, 1.16, 15.584], [10.19, 4.624, 22.413], [0.697, 6.845, 14.84], [7.598, 6.377, 23.498], [2.357, 9.877, 23.511], [9.075, 9.875, 22.114], [0.234, 8.142, 20.114], [2.54, 1.174, 20.249], [6.35, 2.876, 21.908], [1.263, 2.785, 19.798], [10.284, 2.952, 18.429], [7.766, 2.893, 18.164], [7.598, 2.874, 23.497], [3.505, 8.127, 23.927], [4.936, 4.629, 22.392], [1.08, 0.73, 16.402], [6.609, 6.341, 19.809], [1.102, 2.871, 21.929], [3.821, 2.878, 22.112], [9.276, 8.184, 18.438], [3.807, 1.0, 18.56], [2.825, 6.938, 18.651], [4.936, 8.131, 22.389], [4.938, 1.129, 22.391], [8.018, 6.469, 18.174], [1.061, 8.128, 23.888], [8.744, 4.624, 23.929], [0.06, 6.266, 18.213], [10.191, 8.127, 22.413], [7.698, 4.63, 19.997], [7.845, 8.187, 19.961], [10.397, 1.098, 20.243], [1.062, 1.128, 23.888], [8.748, 1.123, 23.93], [0.067, 10.014, 18.212], [9.075, 6.376, 22.119], [3.504, 4.628, 23.926], [5.352, 10.108, 18.212], [2.373, 4.434, 19.511], [9.029, 2.611, 12.674], [2.447, 9.462, 12.11], [1.902, 1.782, 18.014], [6.784, 9.942, 16.152], [0.787, 5.072, 16.219], [5.589, 8.323, 16.47], [4.32, 1.219, 14.75], [3.654, 5.412, 12.558], [1.455, 6.39, 12.608], [5.221, 8.152, 20.112], [3.206, 0.67, 16.249], [7.963, 9.875, 18.042], [3.82, 3.389, 11.401], [6.992, 6.573, 16.115], [3.892, 4.672, 17.862], [8.387, 2.622, 15.082]]}, "structure_after_r2SCAN": {"cell_angstrom": [10.5, 10.5, 29.0], "elements": "Si Si Si O O Si O Si O O O O O Si O Si O Si O O O Si O O Si O O O O O Si Si Si O Si Si O Si O O O O Si O Si O O O O O Si Si O O O Si Si O O O Si O O Si O O O O O O O O Hf O O O Hf O O O O O O O O O O O Hf Hf O O O O Hf O Hf Hf Hf Hf Hf O O O O Hf O Hf O Hf Hf O O O O Hf O O Hf O Hf Hf Hf O O Hf Hf O Hf Hf O O O O Hf O O O O O O O O O O O O O Sc Pb O Sc O Pb O O O Pb Pb Pb Pb", "tags": "10000010011110101010001000001111110011000001101000111111111011110110100012221221221222211111122111212121121212221121112221122111221221211122122111111111111111111", "positions_angstrom": [[4.731, 6.365, 11.731], [4.351, 6.326, 8.652], [2.448, 8.462, 7.804], [2.838, 4.144, 5.964], [7.627, 9.33, 5.106], [5.653, 1.527, 7.553], [5.068, 0.883, 8.892], [7.677, 0.293, 5.8], [6.146, 0.677, 6.234], [0.75, 3.974, 12.614], [7.878, 7.489, 12.248], [4.053, 6.443, 10.234], [4.657, 7.797, 12.484], [7.079, 5.138, 5.906], [8.347, 9.936, 11.58], [1.261, 4.443, 6.213], [2.219, 4.32, 10.184], [0.442, 7.311, 6.154], [4.612, 9.416, 10.522], [1.574, 8.473, 6.42], [0.241, 3.421, 5.412], [9.214, 2.897, 5.728], [8.87, 5.111, 11.907], [8.537, 1.519, 5.069], [8.112, 7.9, 5.736], [5.745, 7.101, 8.494], [7.882, 7.853, 7.357], [10.353, 6.924, 7.605], [10.184, 3.652, 10.174], [0.383, 10.254, 10.745], [0.063, 7.529, 9.088], [9.355, 10.078, 10.333], [7.769, 6.164, 11.38], [0.338, 6.137, 9.9], [7.291, 6.694, 8.346], [4.309, 4.074, 6.642], [7.464, 9.291, 14.121], [8.356, 8.924, 12.865], [3.362, 9.729, 8.151], [4.557, 2.524, 6.954], [8.149, 4.062, 5.344], [8.451, 0.153, 7.218], [8.473, 1.536, 8.086], [9.444, 8.602, 9.574], [3.94, 10.429, 9.477], [7.405, 5.312, 7.498], [1.462, 8.352, 9.082], [3.285, 7.091, 7.718], [7.002, 2.208, 8.156], [9.685, 7.836, 5.302], [4.156, 9.295, 12.097], [9.755, 3.711, 11.768], [7.962, 6.423, 9.779], [3.215, 2.852, 13.296], [9.916, 8.713, 13.279], [10.604, 8.38, 14.732], [1.743, 0.163, 11.414], [8.953, 0.912, 9.499], [9.48, 8.153, 15.885], [4.376, 4.826, 8.076], [1.595, 2.682, 13.294], [6.21, 5.689, 11.593], [1.389, 1.338, 12.423], [0.832, 4.576, 9.457], [0.984, 4.418, 7.833], [2.791, 0.766, 10.281], [4.633, 10.489, 13.0], [9.368, 2.627, 7.326], [1.113, 9.588, 15.063], [7.318, 6.586, 5.171], [1.026, 5.926, 5.576], [5.529, 4.662, 5.716], [1.329, 10.214, 19.327], [3.839, 6.518, 21.566], [6.326, 1.272, 23.325], [3.839, 10.018, 21.568], [6.394, 3.042, 19.209], [6.369, 6.519, 21.368], [1.122, 6.514, 21.389], [5.245, 4.793, 19.718], [6.326, 4.77, 23.322], [3.527, 1.265, 23.386], [7.705, 1.281, 19.459], [8.766, 8.266, 23.388], [1.081, 4.765, 23.345], [6.326, 8.275, 23.318], [9.096, 3.012, 21.574], [4.92, 2.841, 17.79], [6.687, 10.054, 19.28], [4.366, 8.301, 17.705], [5.213, 1.211, 19.741], [10.463, 4.777, 19.759], [9.18, 4.766, 15.886], [6.368, 10.026, 21.364], [2.378, 6.516, 22.969], [9.508, 1.274, 15.945], [1.361, 6.339, 19.249], [9.084, 4.724, 17.972], [10.214, 1.263, 21.869], [9.096, 1.394, 17.966], [7.619, 10.017, 22.953], [2.914, 9.705, 18.231], [1.123, 10.017, 21.388], [1.06, 2.453, 14.767], [5.463, 6.466, 17.612], [2.378, 3.014, 22.968], [6.149, 1.312, 15.168], [10.211, 4.763, 21.871], [0.921, 6.977, 14.443], [7.619, 6.516, 22.956], [2.378, 10.016, 22.969], [9.095, 10.014, 21.572], [0.277, 8.292, 19.569], [2.571, 1.324, 19.768], [6.371, 3.015, 21.366], [1.284, 2.941, 19.276], [10.308, 3.096, 17.879], [7.78, 3.019, 17.623], [7.619, 3.013, 22.955], [3.526, 8.266, 23.385], [4.957, 4.768, 21.849], [1.1, 0.83, 16.012], [6.625, 6.482, 19.273], [1.123, 3.01, 21.386], [3.842, 3.017, 21.57], [9.335, 8.292, 17.938], [3.85, 1.134, 18.064], [2.812, 7.067, 18.085], [4.956, 8.27, 21.847], [4.958, 1.268, 21.849], [8.023, 6.637, 17.641], [1.082, 8.267, 23.346], [8.765, 4.763, 23.386], [0.068, 6.371, 17.73], [10.212, 8.266, 21.871], [7.712, 4.77, 19.447], [7.875, 8.314, 19.463], [10.412, 1.251, 19.707], [1.082, 1.267, 23.346], [8.768, 1.262, 23.387], [0.127, 10.193, 17.675], [9.096, 6.515, 21.576], [3.525, 4.767, 23.384], [5.41, 10.232, 17.672], [2.401, 4.575, 18.95], [9.059, 2.506, 12.473], [2.488, 9.339, 12.04], [1.935, 1.904, 17.562], [6.686, 10.055, 15.838], [0.812, 5.102, 15.74], [5.481, 8.415, 15.953], [4.375, 1.359, 14.401], [3.759, 5.362, 12.515], [1.607, 6.452, 12.296], [5.239, 8.287, 19.577], [3.291, 0.786, 15.878], [8.007, 9.987, 17.543], [3.952, 3.431, 11.16], [6.97, 6.732, 15.57], [3.909, 4.813, 17.289], [8.245, 2.751, 14.746]]}, "run_times": ["melt and quench of 2 cells with the learned potential PET-MAD, 64 runs (161 atoms): 2,574 to 8,389 s each on 4 vCPUs (AMD EPYC, Intel Xeon).", "r²SCAN relaxation, 128 runs (161 atoms): 114 to 1,259 s each on 16 vCPUs (AMD EPYC, Intel Xeon).", "HSE06 single point, 4 runs (161 atoms): 429 to 962 s each on 16 vCPUs (AMD EPYC, Intel Xeon)."]}